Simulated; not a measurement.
{"formula": "Li3TbHo2Se6", "space_group": "C2/m", "property": "orbital make-up of the electronic states", "method": {"name": "r²SCAN, with Löwdin's projections of the states", "program": "our DFT code", "known_error": "In our tests on 61 crystals, our DFT code and VASP agreed within 0.05 eV on a centre and 1 point on a share nine times in ten, but another choice of orbitals often changes a share by 10 to 60% of itself, and typically moves a centre by 0.1 eV, or by 0.3 for an early metal's d and 0.7 for a metal's p."}, "notes": ["Our DFT code projects the states on free atoms' orbitals, made orthogonal by Löwdin's method, and our own script averages over energy, so counts and shares are approximate.", "A shell's centre is the mean energy of the middle 80% of its filled states, over all its element's atoms, and its marks are the means around their 10% and 90% points. Its count includes its share of the bonds, so a formally empty shell has one too.", "Energies are from the valence-band top, and states are counted down to −17 eV. A shell may have gaps between its marks, so its centre is a mean and needn't be a level. Weight in a distant band can pull a mark far out, and the centre too.", "The shares of the highest filled and the lowest empty state are means over any states that are degenerate with them. Those within 0.3 eV can differ, since a flatter band nearby can outweigh that state.", "The rest of the states lies in shells that aren't named, such as most elements' outer s, or in no orbital, as between the atoms. Most metals' empty p shells aren't projected on, so their neighbours' counts and shares take in part of that weight.", "The d shells of Tb and Ho are wide enough to take in part of the neighbours' states, so their weight in the filled states can be too high.", "These states are calculated without spin–orbit coupling, which would split Se 4p.", "The remaining notes are on the crystal's structure and ground state.", "Tb and Ho are calculated as trivalent, with their 4f electrons held in the core, so those moments and levels are left out. Their PAW files are pslibrary's, regenerated with an added f projector that was set by agreement with VASP.", "The gap in r²SCAN is typically 20 to 30% too narrow, by our tests."], "structure": {"cell": {"a": 7.011, "b": 12.145, "c": 6.895, "beta": 109.82}, "sites": [["Li", "2a", 0, 0, 0], ["Li", "4g", 0, 0.3328, 0], ["Tb", "2d", 0, 0.5, 0.5], ["Ho", "4h", 0, 0.1666, 0.5], ["Se", "4i", 0.2481, 0, 0.7513], ["Se", "8j", 0.2485, 0.1679, 0.2492]], "relaxed_in": "r²SCAN", "starting_structure": "a calculated one from the Alexandria database"}, "values": {"filled_shells": {"Tb 5d": {"electrons_per_atom": 1.9, "centre_eV": null, "lower_mark_eV": null, "upper_mark_eV": -1.2}, "Ho 5d": {"electrons_per_atom": 1.8, "centre_eV": null, "lower_mark_eV": null, "upper_mark_eV": -1.2}, "Se 4p": {"electrons_per_atom": 4.9, "centre_eV": -1.89, "lower_mark_eV": -3.2, "upper_mark_eV": -0.7}}, "shares_within_0.3_eV_of_the_valence_band_top_percent": {"Se 4p": 96, "Ho 5d": 1, "Tb 5d": 1, "the rest": 2}, "shares_within_0.3_eV_of_the_conduction_band_bottom_percent": {"Ho 5d": 53, "Tb 5d": 29, "Se 4p": 10, "the rest": 8}, "shares_of_the_highest_filled_state_percent": {"Se 4p": 98, "the rest": 2}, "shares_of_the_lowest_empty_state_percent": {"Ho 5d": 54, "Tb 5d": 30, "Se 4p": 8, "the rest": 8}}, "ground_state": {"method": "r²SCAN", "program": "our DFT code", "energy_above_hull_meV_per_atom": 0, "magnetic_order_without_4f_moments": "none"}, "notes_on_the_results": {"notes": ["Part of Tb 5d lies far down, among the s bands, which pull its lower mark down to −10.9 eV, and can pull its centre too, which comes out at −2.99 eV, so neither is given as a value.", "Part of Ho 5d lies far down, among the s bands, which pull its lower mark down to −11.2 eV, and can pull its centre too, which comes out at −3.05 eV, so neither is given as a value."]}, "run_times": {"this_property": ["Our DFT code, r²SCAN single point with density of states (12 atoms, 100 k-points, 900-point k-mesh for the density of states): 17 s on 16 vCPUs (AMD EPYC)."]}}